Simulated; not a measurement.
{"formula": "C2H10As2N2O4", "space_group": "C2/c", "property": "point defect", "of": {"defect": "As vacancy"}, "method": {"name": "r²SCAN+rVV10 supercell at one k-point, searched from several starting structures in PBEsol, corrected for its size, and set against HSE06's band edges", "program": "VASP 6.6.1, with our DFT code for the band edges and the permittivity, and pydefect 0.10.1 for the correction"}, "notes": ["Charges from +3 to −3 were calculated, in a supercell of 120 atoms whose images lie 11.3 Å apart. There, at one mean-value k-point, away from Γ, VASP relaxed 25 defect structures with PBEsol, and then, with r²SCAN+rVV10, the best at each charge that the defect held. A relaxation stops, often at its first step in the second functional, once it is predicted to gain under 4 meV more in the first or 8 meV in the second, and that gain is counted. One that runs out of steps may have up to 50 meV left. The size correction (after Kumagai and Oba) uses a static permittivity of 4.5 to 7.3 by axis.", "Only the nearest neighbours are listed, so longer bonds may be left out.", "The remaining notes are on the crystal's structure and ground state.", "The gap in r²SCAN+rVV10 is typically 20 to 30% too narrow, by our tests."], "caution": "Some of these results are doubtful; see the notes after them.", "structure": {"cell": {"a": 17.807, "b": 4.656, "c": 12.819, "beta": 133.5}, "sites": [["C", "8f", 0.0412, 0.0017, 0.2473], ["H", "8f", 0.034, 0.1871, 0.6904], ["H", "8f", 0.0343, 0.193, 0.1918], ["H", "8f", 0.1514, 0.1834, 0.451], ["H", "8f", 0.1517, 0.1881, 0.9489], ["H", "8f", 0.2048, 0.0024, 0.401], ["As", "8f", 0.1661, 0.4746, 0.1547], ["O", "8f", 0.1612, 0.4979, 0.5163], ["O", "8f", 0.2008, 0.0973, 0.1981], ["N", "8f", 0.1438, -0.0003, 0.3956]], "relaxed_in": "r²SCAN+rVV10", "starting_structure": "a measured one from the Crystallography Open Database"}, "values": {"stable_charges": null, "transition_levels": null, "formation_energy_with_fermi_level_at_valence_band_top_eV": null, "formation_energy_with_fermi_level_in_mid_gap_eV": null}, "ground_state": {"method": "r²SCAN+rVV10", "program": "our DFT code", "energy_above_hull_meV_per_atom": 93, "magnetic_order": "none"}, "notes_on_the_results": {"notes": ["The band edges are HSE06's, by our DFT code, 4.8 eV apart. Aligned by the mean electrostatic potential, HSE06's valence-band top lies 0.45 eV below r²SCAN+rVV10's, and its conduction-band bottom 0.44 eV above r²SCAN+rVV10's, whose gap is 3.87 eV with the supercell's settings. Unless it is said below, a deep level stays put while those edges move, so its depth changes by that edge's shift.", "The defect's levels aren't settled, since at a charge of +2 a run didn't finish or didn't settle, and at a charge of +3 and +1 the whole cell rearranged.", "The study goes on without counting those runs of the defect, so none of the numbers below is settled. As the Fermi level rises through the gap, the defect's charge goes from +1 to 0, then −1, then −3. (+1/0) isn't settled: it comes out 0.34 eV above the valence-band top and 4.43 eV below the conduction-band bottom, but would move towards the trapped hole's level by as much as that one is too deep. The crossing (+1/−1) doesn't depend on that, and lies 0.74 eV above the valence-band top. (0/−1) lies 1.14 eV above the valence-band top and 3.63 eV below the conduction-band bottom: its hole traps itself on and around one As (one with 3 O neighbours). That comes from the closed shell's own orbital, counted from the band edge, which avoids the self-interaction that spreads such a carrier. This level moves with that edge, so HSE06's shift is no part of its depth. In our tests a carrier that spreads this far over its neighbours came out 0.2 to 0.3 eV too deep in a cell of the usual size. (−1/−3) lies 2.93 eV above the valence-band top and 1.84 eV below the conduction-band bottom. It takes more than one electron at once, but there the charge −2 lies 0.07 eV higher, so near that a negative U isn't shown.", "At a charge of +1, one O atom nearby moves 1.1 Å away from the site, and then has 2 As at 1.74 to 1.97 Å, while 5 other O atoms move 0.6 to 1.0 Å, and 4 atoms have between them formed 1 O–O bond of 1.48 Å and 1 As–O bond of 1.74 Å. At a charge of −1, one O atom nearby moves 2.2 Å away from the site, and then has 1 As at 1.64 Å, while one other O atom moves 1.1 Å away from the site, and 10 atoms have between them formed 1 H–O bond of 1.00 Å and 4 As–O bonds of 1.79 to 2.08 Å. At a charge of −3, one O atom nearby moves 1.1 Å, and then has 2 As at 1.81 to 1.88 Å, while 2 other O atoms move 0.7 Å away from the site, and 9 atoms have between them formed 2 H–O bonds of 1.12 Å and 3 As–O bonds of 1.88 to 2.15 Å. At a charge of 0 the defect has the trapped hole. 31% of its orbital is on one As, with 53% in all on three O nearby. The As's 3 bonds to O, of 1.71 to 1.84 Å, shorten by between 0.03 and 0.09 Å. The As moves 0.21 Å relative to those neighbours.", "Formation energy, not settled: 3.06 eV with the Fermi level in mid-gap (3.96 eV at the valence-band top and −3.01 eV at the conduction-band bottom), with a chemical potential, counted from the element at 0 K, of 0.00 eV for As, in equilibrium with elemental As, elemental C, solid (NH₄)₂CO₃·H₂O from OQMD and solid H₂O from the Materials Project. By these energies the crystal can't form from H₂, N₂ and O₂ at 1000 K and 1 bar (−0.71 eV for H, −1.03 eV for N and −1.10 eV for O), so, of the growths that its competing phases allow, the one that needs the least of those gases is taken, whether or not it is the best. Where the energy is below zero, the defect would form until it had moved the Fermi level. These energies put the crystal 93 meV per atom above its competing phases of other formulas, so it is taken as level with them, which narrows the chemical potentials' range or fixes them.", "At a charge of −3 the defect can capture a hole from the valence-band top, which frees 2.86 eV. Its luminescence isn't settled, since with the atoms held the charge of −2 didn't stay on the defect, so these numbers are only for information. The atoms then move, by 7.6 amu^½ Å in mass-weighted distance, and give 1.02 eV to phonons, so the emission peaks at 1.84 eV. Of that relaxation, 0.19 eV is the correction for the cell's size, mostly for the ions' polarisation beyond it. The motion and its forces are only those within the cell. By the forces that set off that motion, the phonons' mean energy is 61 meV, and so the Huang–Rhys factor is 17. That makes the band 0.59 eV wide at half its height in the cold, and 0.65 eV at 300 K. The two states' parabolas cross 0.83 eV up, which is the classical barrier to capture without light. Any error in HSE06's gap passes into these energies. This capture is at the level (−2/−3), 2.86 eV above the valence-band top and 1.91 eV below the conduction-band bottom. That isn't among the levels above, since the state at a charge of −2 misses being stable by 0.07 eV where it comes nearest. In that state, with one unpaired electron and 79% of the atoms' spin on one As and three O, one O atom nearby moves 1.3 Å, and then has 2 As at 1.85 Å, while one other O atom moves 0.8 Å away from the site, and 6 atoms have between them formed 1 H–O bond of 1.01 Å and 2 As–O bonds of 1.86 to 1.98 Å.", "At a charge of +3, +2, +1, 0 and −1 at least one starting structure didn't settle, or rearranged the whole cell, and is left out.", "These further numbers aren't settled. Another state at a charge of +1 isn't counted, since the whole cell rearranged. If it is counted, then by r²SCAN+rVV10's own states, at +3, +2, +1, 0, −1, −2 and −3, without the trapped one, (+1/−1) lies 1.13 eV above the valence-band top."], "on_the_method": {"known_error": "This sort of defect wasn't checked systematically, but donors' levels deeper than 0.1 eV were 0.4 eV from measured ones on average, and anion vacancies' 0.6 eV; formation energies were 0.5 eV off for Schottky and Frenkel pairs, nearly all in halides, and a like calculation of neutral oxygen vacancies was 0.8 eV off."}}, "run_times": {"this_property": ["Our DFT code, r²SCAN single point (40 atoms, 24 k-points): 20 s on 4 vCPUs (AMD EPYC).", "Our DFT code, r²SCAN single point (40 atoms, 120 k-points): 12 s on 16 vCPUs (AMD EPYC).", "Our DFT code, r²SCAN single point with band energies, 3 runs (40 atoms, 24 k-points): from 8 s (bands at 22 k-points) to 10 s (bands at 64 k-points) on 16 vCPUs (AMD EPYC), summing to 27 s.", "Our DFT code, HSE06 single point with band energies (40 atoms, 24 k-points, bands at 3 k-points): 2.0 min on 16 vCPUs (AMD EPYC).", "Our DFT code, r²SCAN single point with band energies (40 atoms, 60 k-points, bands at 4 k-points): 7 s on 16 vCPUs (AMD EPYC).", "Our DFT code, r²SCAN DFPT Γ-point phonons, permittivity and Born charges with their ground state (40 atoms, 24 k-points, further k-points of its own for the field's response): 40 s on 16 vCPUs (AMD EPYC).", "pydefect, finite-size charge corrections, 50 runs: 2 to 4 s each on 4 vCPUs, summing to 2.0 min.", "Its runs, timed or not, include those on the perfect crystal, and any on an element, but not those behind its hull of competing phases."]}}